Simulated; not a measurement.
{"formula": "Hf2CoRh", "space_group": "P4/mmm", "property": "orbital make-up of the electronic states", "method": {"name": "r²SCAN, with Löwdin's projections of the states", "program": "our DFT code", "known_error": "In our tests on 61 crystals, our DFT code and VASP agreed within 0.05 eV on a centre and 1 point on a share nine times in ten, but another choice of orbitals often changes a share by 10 to 60% of itself, and typically moves a centre by 0.1 eV, or by 0.3 for an early metal's d and 0.7 for a metal's p."}, "notes": ["Our DFT code projects the states on free atoms' orbitals, made orthogonal by Löwdin's method, and our own script averages over energy, so counts and shares are approximate.", "A shell's centre is the mean energy of the middle 80% of its filled states, over all its element's atoms, and its marks are the means around their 10% and 90% points. Its count includes its share of the bonds, so a formally empty shell has one too.", "Energies are from the Fermi level, and states are counted down to −12 eV, or −17 for Hf 5d. A shell may have gaps between its marks, so its centre is a mean and needn't be a level. Weight in a distant band can pull a mark far out, and the centre too.", "Densities of states are of both spins, and are converged to about 5%, except beside narrow peaks and in dips. Those at the Fermi level are averaged over about 0.1 eV, so beside a steep edge they take in its tail.", "The rest of the states lies in shells that aren't named, such as most elements' outer s, or in no orbital, as between the atoms. Most metals' empty p shells aren't projected on, so their neighbours' counts and shares take in part of that weight.", "These states are calculated without spin–orbit coupling, which would split Hf 5d.", "The remaining notes are on the crystal's structure and ground state.", "r²SCAN puts the magnetic metals Cr, Fe and Co too low in energy beside many of their compounds, so one that has been made can seem unstable, most of all where that element is among its competing phases.", "r²SCAN can give a metal moments that are too large, or that the real one lacks, and can choose the wrong order."], "caution": "The crystal's structure or ground state is in some doubt; see the notes after the results.", "values": {"filled_shells": {"Hf 5d": {"electrons_per_atom": 3.0, "centre_eV": -2.9, "lower_mark_eV": -4.9, "upper_mark_eV": -0.7}, "Co 3d": {"electrons_per_atom": 7.7, "centre_eV": -2.64, "lower_mark_eV": -4.1, "upper_mark_eV": -1.5}, "Rh 4d": {"electrons_per_atom": 8.3, "centre_eV": -3.42, "lower_mark_eV": -4.8, "upper_mark_eV": -1.8}}, "states_at_the_fermi_level_per_eV_per_atom": 0.6, "mean_states_per_eV_per_atom_in_ranges_from_the_fermi_level": {"−1.5 to 0 eV": 0.47, "−0.3 to 0 eV": 0.48, "0 to 0.3 eV": 0.66, "0 to 1.5 eV": 0.92}, "shares_at_the_fermi_level_percent": {"Hf 5d": 48, "Rh 4d": 25, "Co 3d": 9, "the rest": 18}, "states_at_the_fermi_level_per_eV_per_atom_of_its_element": {"Hf 5d": 0.57, "Co 3d": 0.21, "Rh 4d": 0.6}}, "structure": {"cell": {"a": 3.19, "c": 6.523}, "sites": [["Hf", "2g", 0, 0, 0.2422], ["Co", "1c", 0.5, 0.5, 0], ["Rh", "1d", 0.5, 0.5, 0.5]], "relaxed_in": "r²SCAN", "starting_structure": "a calculated one from the Alexandria database"}, "ground_state": {"method": "r²SCAN", "program": "our DFT code", "energy_above_hull_meV_per_atom": 25, "magnetic_order": "antiferromagnetic"}, "notes_on_the_results": {"notes": ["Within 1.5 eV of the Fermi level the density of states, per eV and atom and averaged over about 0.1 eV, is highest (1.40) at +1.15 eV. Within 1.5 eV of the Fermi level it is lowest (0.31) at −0.35 eV.", "The remaining notes are on the crystal's structure and ground state.", "Against the structure on which the magnetic orders were first compared, the lowest one's relaxation strains the crystal by up to 1.8%."]}, "run_times": {"this_property": ["Our DFT code, r²SCAN single point with density of states (8 atoms, 363 k-points, 2,205-point k-mesh for the density of states, spin-polarised): 23 s on 16 vCPUs (AMD EPYC)."]}}